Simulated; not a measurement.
{"formula": "GaAlAs2", "space_group": "R3m", "property": "point defect", "of": {"defect": "interstitial Al"}, "method": {"name": "HSE06 supercell at one k-point, with the atoms held where r²SCAN left them after a search in PBEsol, and corrected for its size", "program": "VASP 6.6.1, with our DFT code for the band gap and the permittivities, and pydefect 0.10.1 for the correction", "known_error": "This sort of defect wasn't checked systematically, but donors' levels deeper than 0.1 eV were 0.3 eV from measured ones on average, and anion vacancies' 0.5 eV."}, "notes": ["Charges from +3 to −1 were calculated, in a supercell of 48 atoms whose images lie 10.6 Å apart. There, at one mean-value k-point, away from Γ, VASP relaxed 28 defect structures with PBEsol, and then, with r²SCAN, the best at each charge that the defect held. A relaxation stops, often at its first step in the second functional, once it is predicted to gain under 4 meV more in the first or 8 meV in the second, and that gain is counted. One that runs out of steps may have up to 50 meV left. The size correction (after Kumagai and Oba) uses a static permittivity of 11.7 to 11.8 by axis.", "VASP then ran HSE06 on six of the defect's structures and on the perfect cell, with the atoms held. Those are the states that were stable in r²SCAN or might become so, and the hybrid hasn't tested any other charge. The valence-band top is the perfect cell's highest level, moved by r²SCAN's step from its k-point to the true top, and the gap of 1.7 eV is HSE06's by our DFT code.", "Only its likeliest places were calculated, so a lower one may have been missed. Only the nearest neighbours are listed, so longer bonds may be left out.", "A shallow level's depth isn't the hybrid's own, since the model takes its mass and permittivity from the study in r²SCAN.", "The remaining notes are on the crystal's structure and ground state.", "The gap in r²SCAN is typically 20 to 30% too narrow, by our tests."], "values": {"host_band_gap_eV": 1.72, "stable_charges": [3, 1, 0], "transition_levels": [{"charges": "+3/+1", "above_valence_band_eV": 0.36, "below_conduction_band_eV": 1.35}, {"charges": "+1/0", "above_valence_band_eV": 1.7, "below_conduction_band_eV": 0.01, "kind": "shallow donor"}]}, "structure": {"cell": {"a": 4.012, "c": 19.652}, "sites": [["Ga", "3a", 0, 0, 0], ["Al", "3a", 0, 0, 0.4995], ["As", "3a", 0, 0, 0.125], ["As", "3a", 0, 0, 0.6247]], "relaxed_in": "r²SCAN", "starting_structure": "a calculated one from the Materials Project"}, "ground_state": {"method": "r²SCAN", "program": "our DFT code", "energy_above_hull_meV_per_atom": 3, "magnetic_order": "none"}, "notes_on_the_results": {"notes": ["As the Fermi level rises through the gap, the defect's charge goes from +3 to +1, then 0. (+3/+1) lies 0.36 eV above the valence-band top and 1.35 eV below the conduction-band bottom. It takes more than one electron at once (negative U), and there the charge +2 lies 0.40 eV higher. (+1/0) is shallow: no deeper state of its electron was found, and a hydrogen-like model with a calculated band mass of 0.11 free-electron masses binds it by roughly 0.011 eV. No negative state was found to be stable in the gap (though the crossing (+1/−1) lies only 0.15 eV inside the conduction band).", "Counting from the valence-band top, the study from r²SCAN's energies, in the same gap, has (+3/+1) at 0.31 eV; (+1/0) shallow, about 0.011 eV from the conduction-band bottom by a hydrogen-like model.", "At a charge of +3, it has 4 As at 2.47 Å, 3 Ga at 2.96 Å and 3 Al at 2.98 Å. At a charge of +1, it has 4 As at 2.40 to 2.55 Å and 1 Ga at 2.61 Å, and one Ga atom has moved 2.4 Å away from it.", "At charges of +3, +1 and −1, ten of the structures began with this Al exchanged with a nearby Ga. Low-lying results were relaxed at neighbouring charges too. The promising ones were relaxed with r²SCAN too, and were to count only where they lay over 0.05 eV below the best other structure. In VASP's runs with r²SCAN, those led to a lower structure than the rest of the search did, by 0.85 eV at +1 and 0.78 eV at −1. At +2 the hybrid was run both on the best of those structures and on the best other one, and took the lower by its own energies. At +1 this Al has taken the place of one Ga, and lies 0.18 Å from that site. So the defect is there really Al on Ga's site, with an interstitial Ga 2.61 Å away. At +1 that Ga has 4 Al at 2.61 Å and 6 As at 2.80 to 2.92 Å. At −1 this Al shares a site with one Ga, 2.81 Å away. No barrier between the forms was calculated, so a higher one may persist, with other levels. With a shallow or a trapped carrier, the defect keeps the form that it has at the charge which binds that carrier. Not every stable charge has that form, and a level between two forms holds only in equilibrium, since the atoms have to change places. At +2 a structure with this Al on Ga's site and one with it as an ordinary interstitial are about equally low, so which of them the defect takes is uncertain. Once this Al has the site of one Ga, and that atom lies about 4.4 Å away or more, the two are taken as separate defects, and aren't counted here. Those may together cost less."]}, "run_times": {"this_property": ["Our DFT code, r²SCAN single point (4 atoms, 108 k-points): 4 s on 4 vCPUs (AMD EPYC).", "Our DFT code, HSE06 single point with band energies (4 atoms, 196 k-points, bands at 1 k-point): 27 s on 16 vCPUs (AMD EPYC).", "Our DFT code, r²SCAN single point with band energies (4 atoms, 196 k-points, bands at 4 k-points): 8 s on 4 vCPUs (AMD EPYC).", "Our DFT code, r²SCAN DFPT Γ-point phonons, permittivity and Born charges with their ground state (4 atoms, 256 k-points, 864-point k-mesh for the density and further k-points of its own for the field's response): 47 s on 4 vCPUs (AMD EPYC 9R45).", "pydefect, finite-size charge corrections, 36 runs: 2 to 4 s each on 4 vCPUs, summing to 92 s.", "Its runs, timed or not, include those on the perfect crystal, and the semilocal search for the defect's structures."]}}